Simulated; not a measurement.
{"formula": "CoGaBrCl4", "space_group": "P-1", "property": "magnetic ground state among collinear orders", "method": {"name": "r²SCAN+U+rVV10 (U = 2.3 eV on Co)", "program": "dft", "known_error": "On oxides and halides with a U in our tests, it told rightly whether a magnet has a net moment or is an antiferromagnet in 158 of 184, missed measured ordered moments by 0.3 μB on average, and gave an order to 10 of 11 that really have none. Its competing phases and elements may have used any of our builds. Put on one zero, their energies agreed within 0.13 meV per atom in nine of ten, but about one magnetic run in fifty ended in another state."}, "notes": ["The moments are spins alone, and a site's is that within a sphere whose radius is about 0.4 of its atom's shortest bond.", "A label such as Cl3 counts that element's sites, in the structure's order.", "In our tests on five chlorides and bromides, the gap in r²SCAN with a U was up to 1.5 eV too narrow.", "With a U, an order of the d orbitals can distort a crystal far more than it really does."], "caution": "Some of these results are doubtful; see the notes after them.", "values": {"magnetic_order": "antiferromagnetic", "kind_of_order_is_decided_in_this_method": true, "net_moment_μB_per_formula_unit": 0.0, "site_moments_μB": {"Co": [2.59, -2.59], "Cl3": [0.03, -0.03], "Cl1": [0.03, -0.03]}, "list_of_orders": [{"order": "the ground state's order (spins opposed in all of the Co–Co pairs at 3.24 Å, half at 6.40 Å and all at 6.68 Å)", "energy_meV_per_magnetic_atom": -21}, {"order": "spins opposed in all of the Co–Co pairs at 3.24 Å, half at 6.40 Å and none at 6.68 Å", "energy_meV_per_magnetic_atom": -21}, {"order": "spins opposed in all of the Co–Co pairs at 3.24 Å, all at 6.40 Å and all at 6.68 Å", "energy_meV_per_magnetic_atom": -20}, {"order": "spins opposed in all of the Co–Co pairs at 3.24 Å, all at 6.40 Å and none at 6.68 Å", "energy_meV_per_magnetic_atom": -20}, {"order": "parallel spins", "energy_meV_per_magnetic_atom": 0}]}, "structure": {"cell": {"a": 6.748, "b": 6.807, "c": 9.732, "alpha": 71.33, "beta": 72.33, "gamma": 62.59}, "sites": [["Co", "2i", 0.0294, 0.4914, 0.1588], ["Ga", "2i", 0.4432, 0.8708, 0.3157], ["Br", "2i", 0.0935, 0.7302, 0.9206], ["Cl", "2i", 0.1827, 0.2649, 0.6788], ["Cl", "2i", 0.2714, 0.7777, 0.5333], ["Cl", "2i", 0.345, 0.2484, 0.2681], ["Cl", "2i", 0.4123, 0.7714, 0.1391]], "relaxed_in": "r²SCAN+U+rVV10 (U = 2.3 eV on Co)", "starting_structure": "a calculated one from the Alexandria database"}, "ground_state": {"method": "r²SCAN+U+rVV10", "program": "dft", "energy_above_hull_meV_per_atom": 50}, "notes_on_the_results": {"notes": ["By their coarse meshes of k-points, the list's energies can be several meV off.", "The crystal's relaxation began in space group C2/m with 14 atoms in the primitive cell, and didn't keep that symmetry.", "Spins are opposed in all of the Co–Co pairs at 3.19 Å. The spins form (1 0 −2) layers 1.4 to 1.9 Å apart, two up and two down.", "This is the lowest state found from 18 collinear starts. The list's distances and energies, per Co, are from rougher runs with fewer k-points, on the structure to which parallel spins first relaxed. With the two compared states relaxed and with the full k-points, this state lies 18.0 meV per Co below parallel spins. The list leaves out further states, from −19.8 up.", "Parallel spins gain 13.0 meV per Co by a distortion that changes the crystal's symmetry, to which an opposed order led, and the comparison allows for that.", "The electrons with a U may settle in several states, and this is the lowest that a search found in this cell. The orbitals with a U have less symmetry than the starting structure, and the atoms were free to follow."]}}